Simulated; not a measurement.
{"formula": "InSb3S6", "space_group": "P2_1/m", "property": "vacancy", "of": {"defect": "Sb vacancy", "charge": 0}, "method": {"name": "r²SCAN+rVV10 supercell, relaxed in a fixed cell", "program": "dft", "known_error": "In 25 pure metals the vacancy's energy was 0.3 eV from the measured one on average and up to 1.1 eV off, and five vacancies other than O's in compounds with a gap were 0.2 to 1.1 eV too low; no alloy or metallic compound was checked, and of magnetic compounds only two oxides, whose O vacancies were 0.3 and 0.9 eV too high."}, "notes": ["Only the neutral defect was calculated, though in a crystal with a gap a charged one may cost less.", "An element's sites are numbered in the order in which the structure lists them.", "The values leave out spin–orbit coupling.", "The remaining notes are on the crystal's structure and ground state.", "The gap in r²SCAN+rVV10 is typically 20 to 30% too narrow, by our tests."], "structure": {"cell": {"a": 12.281, "b": 3.746, "c": 12.401, "beta": 104.09}, "sites": [["In", "2e", 0.055, 0.25, 0.2737], ["Sb", "2e", 0.2428, 0.25, 0.5917], ["Sb", "2e", 0.5589, 0.25, 0.1437], ["Sb", "2e", 0.8386, 0.25, 0.9449], ["S", "2e", 0.0228, 0.25, 0.8869], ["S", "2e", 0.2344, 0.25, 0.1989], ["S", "2e", 0.2786, 0.25, 0.8033], ["S", "2e", 0.5981, 0.25, 0.9575], ["S", "2e", 0.6254, 0.25, 0.4225], ["S", "2e", 0.9477, 0.25, 0.5994]], "relaxed_in": "r²SCAN+rVV10", "starting_structure": "a calculated one from the Alexandria database"}, "values": {"formation_energy_with_its_atom_put_in_its_element_eV": null, "element_as": null, "change_of_net_moment_muB": null}, "ground_state": {"method": "r²SCAN+rVV10", "program": "dft", "energy_above_hull_meV_per_atom": 104, "magnetic_order": "none"}, "notes_on_the_results": {"notes": ["Its energy isn't settled. Of the 43 atoms over 5.1 Å away, it moves 40 by more than the 0.5 Å that is allowed. The largest such move is S's 1.70 Å, so the supercell may be too small for it, or the crystal unstable. The crystal itself has a lower form, into which the defect lets it relax. With the atom put back, the supercell of 60 atoms relaxes to 26 meV per atom under the crystal, or 1.59 eV in all. There S has moved furthest, by 1.57 Å, and to within 0.1 Å the space group is P2_1/m. In a supercell of 60 atoms that repeats every 11.2 Å, the calculation gave 2.21 eV for the vacancy on Sb1, against rhombohedral Sb (space group R-3m). The vacancy is set against the supercell relaxed without it, which lies 1.59 eV under the undistorted crystal. A lone vacancy's energy in this crystal may be very different, so nothing here counts as a value. A learned potential (PET-OMat) gave DFT its first guess. 19 further starting structures for DFT had a new bond between two of the vacancy's anions, or one anion moved into the empty site. One of the first kind gave the lowest form. Its lead over the other forms may include the crystal's own gain."]}, "run_times": {"this_property": ["The learned potential PET-OMat, relaxations of a supercell with a vacancy (59 atoms, 3 defect positions): 1.7 min on 16 vCPUs (AMD EPYC).", "r²SCAN+rVV10 relaxation in a fixed cell, 38 runs (4 k-points): from 28 s (59 atoms, 7 steps) to 5.3 min (59 atoms, 43 steps) on 16 vCPUs (Intel Xeon), summing to 56 min.", "r²SCAN+rVV10 single point, 64 runs: from 8 s (20 atoms, 36 k-points) to 75 s (59 atoms, 4 k-points, spin-polarised) on 16 vCPUs (Intel Xeon), summing to 42 min.", "r²SCAN+rVV10 single point (20 atoms, 12 k-points): 8 s on 4 vCPUs (Intel Xeon).", "Together these used 27 vCPU-hours.", "Its runs, timed or not, include those on the perfect crystal, but not any shared ones behind its element's energy."]}}